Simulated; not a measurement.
{"formula": "Rb2PdMoS4", "space_group": "Fddd", "property": "band gap", "method": {"name": "HSE06, without phonons or spin–orbit coupling, but for the values that name the coupling", "program": "dft", "known_error": "In our tests on nine compounds of Pd, Pt or Ir without moments, none an oxide, fluoride or chloride, HSE06 missed the measured gap by 0.3 eV on average, either way."}, "notes": ["HSE06's band edges were sought on its k-mesh, at points where the ground state's bands lie at or near their edges, and where its own levels pointed to a narrower gap. So a place that symmetry doesn't fix is usually taken from those bands, and is only rough.", "Coordinates of k are in the reciprocal axes of the conventional cell."], "values": {"band_gap_eV": 1.31, "gap_type": "indirect", "valence_top_at": "near k = (0.56, 0, 0)", "conduction_bottom_at": "Γ", "least_direct_gap_eV": 1.58, "least_direct_gap_at": "near k = (0.46, 0.01, 0.02)", "band_gap_with_spin_orbit_eV": 1.31}, "structure": {"origin_choice": 2, "cell": {"a": 5.571, "b": 13.286, "c": 23.217}, "sites": [["Rb", "16g", 0.125, 0.125, 0.3016], ["Pd", "8a", 0.125, 0.125, 0.125], ["Mo", "8b", 0.125, 0.125, 0.625], ["S", "32h", 0.0999, 0.275, 0.8194]], "relaxed_in": "r²SCAN+rVV10", "starting_structure": "a calculated one from the Alexandria database"}, "ground_state": {"method": "r²SCAN+rVV10", "program": "dft", "energy_above_hull_meV_per_atom": 24, "band_gap_eV": 0.76, "magnetic_order": "none"}, "notes_on_the_results": {"notes": ["Spin–orbit coupling doesn't change the gap in r²SCAN on this structure, and so is taken not to change HSE06's."]}, "run_times": {"this_property": ["HSE06 single point with band energies (16 atoms, 40 k-points, bands at 2 k-points): 26 s on 32 vCPUs (Intel Xeon).", "r²SCAN single point, 2 runs (16 atoms): 10 s (20 k-points) and 26 s (120 k-points) on 4 vCPUs.", "r²SCAN single point with band energies, 3 runs (16 atoms, 81 k-points): from 7 s (bands at 27 k-points) to 13 s (bands at 74 k-points) on 16 vCPUs (AMD EPYC), summing to 29 s.", "r²SCAN+SOC single point with band energies (16 atoms, 40 k-points, with a search for the band edges over many further k-points): 22 s on 16 vCPUs (AMD EPYC).", "Together these used 30 vCPU-minutes.", "Of these, the runs added for a study of the band edges with spin–orbit coupling (methods run: r²SCAN, r²SCAN+SOC) used 16 vCPU-minutes.", "A calculation may also rest on runs that weren't added for it."]}}